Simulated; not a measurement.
{"formula": "Nb3Ru2Ir", "space_group": "Cmmm", "property": "Mössbauer parameters", "of": {"nucleus": "99Ru"}, "method": {"name": "r²SCAN", "program": "dft", "known_error": "In our tests its isomer shifts missed 11 measured ones by 0.06 mm/s on average, of a range of 1.9."}, "notes": ["The parameters are for atoms at rest. Velocities are for the γ ray of 89.4 keV. The coupling is eQVzz, for the excited level's tabulated quadrupole moment Q of +231 mb (Stone, IAEA, INDC(NDS)-0833, 2021). A site's number counts its element's sites in the structure's order.", "The isomer shift is against Ru metal, from the density at the nucleus by a straight line that is fitted to the measured shifts of 11 sites. Four of those are complex ions, which we calculated in salts of our own choice. We haven't compared this nucleus's calculated couplings with measured ones.", "Spin–orbit coupling is left out, which can move the gradients at and beside Ir. In our tests it moved some heavy elements' by next to nothing, and Bi's in Bi₂Se₃ by over half."], "values": {"sites": {"Ru1": {"isomer_shift_mm_per_s": 0.1, "quadrupole_coupling_mm_per_s": 0.51, "Vzz_1e21_V_per_m2": 6.62, "asymmetry": 0.02, "Vzz_axis": "along c"}, "Ru2": {"isomer_shift_mm_per_s": -0.05, "quadrupole_coupling_mm_per_s": 0.19, "Vzz_1e21_V_per_m2": 2.47, "asymmetry": 0.1, "Vzz_axis": "along c"}, "Ru3": {"isomer_shift_mm_per_s": 0.1, "quadrupole_coupling_mm_per_s": 0.45, "Vzz_1e21_V_per_m2": 5.79, "asymmetry": 0.02, "Vzz_axis": "along c"}}, "mean_isomer_shift_mm_per_s": 0.06}, "structure": {"cell": {"a": 4.195, "b": 12.605, "c": 7.193}, "sites": [["Nb", "4k", 0, 0, 0.2468], ["Nb", "8n", 0, 0.3339, 0.2428], ["Ru", "2b", 0.5, 0, 0], ["Ru", "2c", 0.5, 0, 0.5], ["Ru", "4i", 0, 0.1664, 0], ["Ir", "4j", 0, 0.1688, 0.5]], "relaxed_in": "r²SCAN", "starting_structure": "a calculated one from the Alexandria database"}, "ground_state": {"method": "r²SCAN", "program": "dft", "energy_above_hull_meV_per_atom": 107, "magnetic_order": "none"}, "notes_on_the_results": {"notes": ["At Ru2, a coarser mesh of k-points changes the quadrupole coupling by 0.02 mm/s.", "At Ru3, a coarser mesh of k-points changes the quadrupole coupling by 0.02 mm/s.", "By Löwdin's projections, Ru1's d orbitals hold 7.31 electrons, and dxy + dx²−y² − (dxz + dyz)/2 − dz² is −0.02, with z along the axis of Vzz; Ru2's d orbitals hold 7.33 electrons, and dxy + dx²−y² − (dxz + dyz)/2 − dz² is −0.06, with z along the axis of Vzz; Ru3's d orbitals hold 7.31 electrons, and dxy + dx²−y² − (dxz + dyz)/2 − dz² is −0.03, with z along the axis of Vzz. These counts move charge from anions to cations, so they compare only between sites with like neighbours, and to about 0.03 electron. A positive imbalance makes Vzz more positive, but uneven p orbitals, which aren't counted, often outweigh it."]}, "run_times": {"this_property": ["r²SCAN single point with electric field gradients, 2 runs (12 atoms): 14 s (900 k-points) and 15 s (480 k-points) on 16 vCPUs.", "r²SCAN single point (12 atoms, 480 k-points): 28 s on 16 vCPUs (Intel Xeon).", "Together these used 15 vCPU-minutes."]}}